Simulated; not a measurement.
{"formula": "RbSb(AsO4)2", "space_group": "P-3", "property": "relaxed structure and formation energy", "method": {"name": "r²SCAN", "program": "dft", "known_error": "On oxides and halides in our tests, it missed measured formation enthalpies by 0.07 eV per atom and volumes by 1% on average. Its competing phases and elements may have used any of our builds. Put on one zero, their energies agreed within 0.13 meV per atom in nine of ten, but about one magnetic run in fifty ended in another state."}, "notes": ["A learned potential took the relaxation's first steps, and DFT finished it. No distortion of lower symmetry was looked for, except any that an order of spins or orbitals brings, so the crystal may be unstable against one.", "The values with spin–orbit coupling rest on a further run, with no atom moved. All the others leave it out.", "The hull is built from a list of measured and predicted phases of these elements, in the same method. Most of those were relaxed by a learned potential and then loosely by DFT, which in a few left the potential's cell as it was.", "A label such as O1 counts that element's sites, in the structure's order.", "Our list of phases has no other structure of this formula, so none was compared.", "The gap in r²SCAN is typically 20 to 30% too narrow, by our tests."], "structure": {"cell": {"a": 4.961, "c": 9.05}, "sites": [["Rb", "1a", 0, 0, 0], ["Sb", "1b", 0, 0, 0.5], ["As", "2d", "1/3", "2/3", 0.3007], ["O", "2d", "1/3", "2/3", 0.121], ["O", "6g", 0.0274, 0.3317, 0.3702]], "relaxed_in": "r²SCAN", "before_relaxation": {"source": "a calculated one, made by putting other elements into a structure from the Materials Project or the Crystallography Open Database and relaxing it with the learned potential PET-OMat", "space_group": "P-3", "cell": {"a": 5.042, "c": 9.408}, "sites": [["Rb", "1a", 0, 0, 0], ["Sb", "1b", 0, 0, 0.5], ["As", "2d", "1/3", "2/3", 0.3053], ["O", "2d", "1/3", "2/3", 0.1288], ["O", "6g", 0.025, 0.3292, 0.372]]}}, "values": {"formation_energy_eV_per_atom": -1.526, "energy_above_hull_meV_per_atom": 0, "cohesive_energy_eV_per_atom": 4.17, "band_gap_eV": 3.29, "gap_is_direct": false, "least_direct_gap_eV": 3.46, "density_g_per_cm3": 4.18, "volume_Å3_per_atom": 16.08, "magnetic_order": "none", "formation_energy_with_spin_orbit_eV_per_atom": -1.522, "band_gap_with_spin_orbit_eV": 3.28, "least_direct_gap_with_spin_orbit_eV": 3.45, "dimensions_of_bonding": 3, "is_polar": false, "nearest_neighbours_Å": {"As–O": 1.63, "Sb–O": 1.97, "Rb–O": 3.07}, "neighbours": {"Rb": "12 O (6 at 3.07 and 6 at 3.70 Å)", "Sb": "6 O at 1.97 Å [SbO₆ octahedron]", "As": "4 O (1 at 1.63 and 3 at 1.71 Å) [AsO₄ tetrahedron]", "O1": "1 As at 1.63 Å and 3 Rb at 3.07 Å", "O2": "1 As at 1.71 Å, 1 Sb at 1.97 Å (As–O–Sb 133°) and 1 Rb at 3.70 Å"}, "shortest_distances_of_other_pairs_Å": {"Rb–As": 3.95}, "lowest_mixture_of_other_formulas": [{"formula": "RbAs3O8", "space_group": "C2/c", "share_of_atoms": 0.5, "formation_energy_eV_per_atom": -1.436, "structure_is_by_analogy": true}, {"formula": "RbSb2O4(AsO4)", "space_group": "C2/c", "share_of_atoms": 0.5, "formation_energy_eV_per_atom": -1.597, "structure_is_by_analogy": true}], "energy_above_that_mixture_meV_per_atom": -10}, "notes_on_the_results": {"notes": ["Through its 6 O, Sb shares corners with 6 As. Through its 4 O, As shares corners with 3 Sb. That count leaves out Rb.", "The formation energy is relative to bcc Rb, rhombohedral Sb, black As (not its usual form) and O₂ molecules.", "The relaxed crystal is itself among the listed phases, one from OQMD.", "No moments survive from a start with parallel spins.", "The band gap is indirect, from A to Γ. The least direct gap lies at a point near k = (0, 0, 0.17). Here k is in the reciprocal axes of the conventional cell."]}, "run_times": {"relaxation_and_ground_state": ["The learned potential PET-MAD, first guess at the structure, which DFT may not use (12 atoms): 13 s on 4 vCPUs (Intel Xeon).", "r²SCAN single point, 3 runs (12 atoms): from 7 s (36 k-points) to 14 s (243 k-points) on 4 vCPUs (Intel Xeon), summing to 29 s.", "r²SCAN relaxation (12 atoms, 75 k-points, 6 steps): 9 s on 4 vCPUs (AMD EPYC).", "r²SCAN single point with band energies, 2 runs (12 atoms, 75 k-points): 11 s (bands at 34 k-points) and 18 s (bands at 71 k-points) on 4 vCPUs (Intel Xeon).", "r²SCAN+SOC single point with band energies (12 atoms, 36 k-points, bands at 11 k-points): 5 s on 16 vCPUs (AMD EPYC).", "Together these used 6.7 vCPU-minutes."]}}